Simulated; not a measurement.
{"formula": "Li2AuCd2", "space_group": "C2/m", "property": "orbital make-up of the electronic states", "method": {"name": "r²SCAN, with Löwdin's projections of the states", "program": "our DFT code", "known_error": "In our tests on 61 crystals, our DFT code and VASP agreed within 0.05 eV on a centre and 1 point on a share nine times in ten, but another choice of orbitals often changes a share by 10 to 60% of itself, and typically moves a centre by 0.1 eV, or by 0.3 for an early metal's d and 0.7 for a metal's p."}, "notes": ["Our DFT code projects the states on free atoms' orbitals, made orthogonal by Löwdin's method, and our own script averages over energy, so counts and shares are approximate.", "A shell's centre is the mean energy of the middle 80% of its filled states, over all its element's atoms, and its marks are the means around their 10% and 90% points. Its count includes its share of the bonds, so a formally empty shell has one too.", "In our tests against measurement (in arXiv:1505.05245 and arXiv:2007.11150), r²SCAN put the d states of Zn and Cd 1.6 to 3.2 eV too high.", "Energies are from the Fermi level, and states are counted down to −12 eV, or −17 for Cd 4d. A shell may have gaps between its marks, so its centre is a mean and needn't be a level. Weight in a distant band can pull a mark far out, and the centre too.", "Densities of states are of both spins, and are converged to about 5%, except beside narrow peaks and in dips. Those at the Fermi level are averaged over about 0.1 eV, so beside a steep edge they take in its tail.", "These states are calculated without spin–orbit coupling, which would split Au 5d."], "caution": "Some of these results are doubtful; see the notes after them.", "structure": {"cell": {"a": 8.03, "b": 4.649, "c": 5.432, "beta": 119.3}, "sites": [["Li", "4i", 0.1956, 0, 0.5866], ["Au", "2a", 0, 0, 0], ["Cd", "4i", 0.3983, 0, 0.1954]], "relaxed_in": "r²SCAN", "starting_structure": "a calculated one from the Alexandria database"}, "values": {"filled_shells": {"Au 5d": {"electrons_per_atom": 9.8, "centre_eV": -4.66, "lower_mark_eV": -5.5, "upper_mark_eV": -4.0}, "Cd 4d": {"electrons_per_atom": 10.0, "centre_eV": -9.14, "lower_mark_eV": -9.5, "upper_mark_eV": -8.7}}, "states_at_the_fermi_level_per_eV_per_atom": 0.29, "mean_states_per_eV_per_atom_in_ranges_from_the_fermi_level": {"−1.5 to 0 eV": 0.3, "−0.3 to 0 eV": 0.29, "0 to 0.3 eV": 0.29, "0 to 1.5 eV": 0.24}, "shares_at_the_fermi_level_percent": {"Au 5d": 3, "Cd 4d": 1, "the rest": 96}, "states_at_the_fermi_level_per_eV_per_atom_of_its_element": {"Au 5d": 0.043, "Cd 4d": 0.006}}, "ground_state": {"method": "r²SCAN", "program": "our DFT code", "energy_above_hull_meV_per_atom": 7, "magnetic_order": "none"}, "notes_on_the_results": {"notes": ["Within 1.5 eV of the Fermi level the density of states, per eV and atom and averaged over about 0.1 eV, is highest (0.34) at −0.90 eV. Within 1.5 eV of the Fermi level it is lowest (0.18) at the upper end of that range.", "The rest of the states lies in shells that aren't named, such as most elements' outer s, or in no orbital, as between the atoms. At the Fermi level it is so large that the named shells are a poor description. Most metals' empty p shells aren't projected on, so their neighbours' counts and shares take in part of that weight.", "The remaining notes are on the crystal's structure and ground state.", "The crystal's structure is within 0.1 Å of space group R-3m."]}, "run_times": {"this_property": ["Our DFT code, r²SCAN single point with density of states (5 atoms, 648 k-points, 4,046-point k-mesh for the density of states): 11 s on 16 vCPUs (AMD EPYC)."]}}